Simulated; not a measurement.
{"formula": "MnAl2Te4", "space_group": "Fd-3m", "property": "altermagnetism and spin splitting", "method": {"name": "r²SCAN+rVV10", "program": "dft", "known_error": "Its classing of a given order agreed with a second analysis for all 137 antiferromagnets in our tests, so it is as sure as the calculated order and structure."}, "notes": ["These values belong to the calculated collinear order, which may well not be the real one, and another order would have others.", "In the calculated order, spins are opposed in half of the Mn–Mn pairs at 5.03 Å. The real crystal's pattern can be another.", "The values leave out spin–orbit coupling.", "The remaining notes are on the crystal's structure and ground state.", "Without a U, the gap in r²SCAN+rVV10 of a compound with moments on an open d shell can be several times too narrow.", "r²SCAN+rVV10 can choose the wrong magnetic order, or give one to a crystal that really has none."], "caution": "The crystal's structure or ground state is in some doubt; see the notes after the results.", "structure": {"origin_choice": 2, "cell": {"a": 11.609}, "sites": [["Mn", "8a", 0.125, 0.125, 0.125], ["Al", "16d", 0.5, 0.5, 0.5], ["Te", "32e", 0.2593, 0.2593, 0.2593]], "relaxed_in": "r²SCAN+rVV10", "starting_structure": "a guess, made by putting other elements into another crystal's structure, and relaxing or resizing it with learned potentials"}, "values": {"is_altermagnet": false, "largest_spin_moment_within_a_sphere_μB": 4.3}, "ground_state": {"method": "r²SCAN+rVV10", "program": "dft", "energy_above_hull_meV_per_atom": 61, "magnetic_order": "antiferromagnetic"}, "notes_on_the_results": {"notes": ["It isn't an altermagnet, since a translation takes one spin's atoms to the other's, which makes the two spins' bands the same at every k-point. None of the orders that were searched is one.", "The remaining notes are on the crystal's structure and ground state.", "The crystal lies 61 meV per atom above another structure of this formula, one built by analogy with a form of MnIn₂Te₄, in space group I-4.", "Another structure of this formula, one from the Materials Project in space group I-42m, lies 51 meV per atom below the crystal."]}}